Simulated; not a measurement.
{"formula": "AgBiS2", "space_group": "R-3m", "property": "point defect", "of": {"defect": "Pb on Bi's site"}, "method": {"name": "HSE06 supercell at one k-point, with the atoms held where r²SCAN left them after a search in PBEsol, and corrected for its size", "program": "VASP 6.6.1, with our DFT code for the band gap and the permittivities, and pydefect 0.10.1 for the correction"}, "notes": ["Charges from +1 to −1 were calculated, in a supercell of 48 atoms whose images lie 10.5 Å apart. There, at one mean-value k-point, away from Γ, VASP relaxed ten defect structures with PBEsol, and then, with r²SCAN, the best at each charge that the defect held. A relaxation stops, often at its first step in the second functional, once it is predicted to gain under 4 meV more in the first or 8 meV in the second, and that gain is counted. One that runs out of steps may have up to 50 meV left. The size correction (after Kumagai and Oba) uses a static permittivity of 34 to 116 by axis.", "Spin–orbit coupling is left out, and could move a level in the 6p shell of Pb by half an eV or more, though hardly one in its 6s shell.", "Only the nearest neighbours are listed, so longer bonds may be left out.", "A shallow level's depth isn't the hybrid's own, since the model takes its mass and permittivity from the study in r²SCAN.", "The remaining notes are on the crystal's structure and ground state.", "A measured crystal that otherwise matches it is reported with a distortion to a lower symmetry, which the calculated one lacks.", "A real form can lie above another if it is made at high pressure or temperature. DFT can also misrank two forms, as r²SCAN puts rutile above anatase, and hcp Co above bcc.", "r²SCAN puts Cu's and Ag's filled d levels too high, so such a compound's gap is typically 0.6 to 1.1 eV too narrow, and can close.", "With spin–orbit coupling a gap in r²SCAN is usually too narrow, so it needn't be nearer the real one than the gap without."], "caution": "Some of these results are doubtful; see the notes after them.", "values": {"host_band_gap_eV": 1.11, "stable_charges": [0, -1], "transition_levels": [{"charges": "0/-1", "above_valence_band_eV": 0.0, "below_conduction_band_eV": 1.11, "kind": "shallow acceptor"}]}, "structure": {"cell": {"a": 4.027, "c": 19.014}, "sites": [["Ag", "3a", 0, 0, 0], ["Bi", "3b", 0, 0, 0.5], ["S", "6c", 0, 0, 0.2524]], "relaxed_in": "r²SCAN", "starting_structure": "a measured one from the Crystallography Open Database"}, "ground_state": {"method": "r²SCAN", "program": "our DFT code", "energy_above_hull_meV_per_atom": 10, "magnetic_order": "none"}, "notes_on_the_results": {"notes": ["VASP then ran HSE06 on two of the defect's structures and on the perfect cell, with the atoms held. Those are the states that were stable in r²SCAN or might become so, and the hybrid hasn't tested any other charge. The valence-band top is the perfect cell's highest level, moved by r²SCAN's step from its k-point to the true top, and the gap of 1.1 eV is HSE06's by our DFT code. These values leave out spin–orbit coupling, which narrows the ground state's gap by 0.42 eV.", "As the Fermi level rises through the gap, the defect's charge goes from 0 to −1. (0/−1) is shallow: no deeper state of its hole was found, and a hydrogen-like model with a calculated band mass of 0.31 free-electron masses binds it by under 0.01 eV. No positive state was found to be stable in the gap.", "Counting from the valence-band top, the study from r²SCAN's energies, in the same gap, has (0/−1) shallow, under 0.01 eV from the valence-band top by a hydrogen-like model.", "At a charge of −1, it has 6 S at 2.94 Å, where Bi had 6 S at 2.84 Å.", "In HSE06 some of the charge is in a band at a charge of 0, so that state is left out.", "These further numbers aren't settled. A state at a charge of 0 isn't counted, since some of the charge is in a band. If it is counted, then by HSE06's own states, at 0 and −1, (0/−1) lies 0.10 eV inside the valence band. The energy of so spread a hole depends on the cell. At its one k-point, the perfect crystal's highest filled level lies 0.36 eV below the valence-band top, and the hole gains up to 0.12 eV by exchange with itself.", "The remaining notes are on the crystal's structure and ground state.", "The crystal's relaxation began in space group P-3m1 with 12 atoms in the primitive cell, and ended within 0.03 Å of the higher symmetry of space group R-3m.", "The crystal lies 10 meV per atom above another structure of this formula, one from our own calculations in space group P3_121."], "on_the_method": {"known_error": "Only two deep acceptors' levels were checked, which were 0.06 and 0.13 eV deeper than measured."}}, "run_times": {"this_property": ["Our DFT code, r²SCAN single point (4 atoms, 108 k-points): 5 s on 4 vCPUs (AMD EPYC).", "Our DFT code, HSE06 single point with band energies (4 atoms, 196 k-points, bands at 6 k-points): 70 s on 16 vCPUs (AMD EPYC).", "Our DFT code, HSE06 single point (4 atoms, 196 k-points): 15 s on 16 vCPUs (AMD EPYC).", "Our DFT code, r²SCAN single point with band energies (4 atoms, 196 k-points, bands at 4 k-points): 6 s on 4 vCPUs (AMD EPYC).", "Our DFT code, r²SCAN DFPT Γ-point phonons, permittivity and Born charges with their ground state (4 atoms, 196 k-points, 784-point k-mesh for the density and further k-points of its own for the field's response): 71 s on 4 vCPUs (AMD EPYC).", "Our DFT code, r²SCAN DFPT Γ-point phonons with their ground state (4 atoms, 864 k-points): 16 s on 16 vCPUs (AMD EPYC).", "pydefect, finite-size charge corrections, 10 runs: 2 s each on 4 vCPUs, summing to 20 s.", "Its runs, timed or not, include those on the perfect crystal, and the semilocal search for the defect's structures."]}}